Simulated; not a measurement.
{"material": "Zn₀.₃₁₂₅Mg₀.₆₈₇₅S₀.₂₅Se₀.₇₅/Ge on Ge(110)", "family": "junctions between semiconductors of different families", "design": {"substrate": "Ge", "face": "110", "first": "Zn0.3125Mg0.6875S0.25Se0.75", "second": "Ge"}, "junction": "Zn₀.₃₁₂₅Mg₀.₆₈₇₅S₀.₂₅Se₀.₇₅/Ge on Ge(110)", "substrate": "Ge", "face": "110", "method": "VASP. Each layer is strained to the substrate's lattice and relaxed in r²SCAN+rVV10. Its band edges are HSE06's, plus the shift that spin–orbit coupling gives the valence edge in r²SCAN. A superlattice of the two, relaxed in r²SCAN, lines them up. An alloy's conduction edge is the centre of its lowest unfolded valley. Its valence edge comes from the centre of its cell's three top levels, split again by the standard three-band formula, with its parents' calculated splitting under this strain and the cell's own strength of spin–orbit coupling.", "check_against_measurements": {"summary": "Against 14 measured junctions between families, the barrier for holes missed by 0.38 eV on average and by up to 0.75. Ten have germanium or its tin alloy as one side, six of them from one laboratory, and all ten steps came out too large in size. Only two join a III–V to a II–VI, and both came out about 0.2 eV too small. The other two, with silicon and copper chloride, came out 0.6 eV too small, and silicon-rich layers were left out of these rules after that was seen. Ten were measured on (001), where the offset depends on the interface's make-up, and all were calculated on (110). Barriers for electrons missed by 0.34 on average, their changes were no better than predicting none, and the gaps weren't scored.", "properties": {"barrier for holes": {"bar": "missed, with values 0.38 eV off on average against a bar of 0.34, though its error in a change is 0.17 where predicting no change has 0.49", "least_change_taken_as_resolved": "0.65 eV"}}, "failed": {"barrier for electrons": "an error in a change of 0.34 eV, against a bar of 0.17 and 0.33 for predicting no change"}}, "limits": "The atoms are at rest and the interfaces abrupt. Each layer is taken as coherent and uniform, whether or not it could be grown so. This method's gaps are mostly too small, by up to about 0.3 eV in cubic III–V compounds, 0.5 in cubic II–VI ones and 0.9 in ZnO, so it can close a narrow gap that is really open. Real interfaces between families mix and dope each other, which is left out. Against the centre of the top levels in cells of 256 atoms, in r²SCAN without spin–orbit coupling, an alloy's valence edge was mostly within 0.04 eV, but up to 0.12 too low in alloys of very unlike anions, whose highest, partly localised level lay up to 0.18 above it. The small cell also mixes the valleys, so the conduction edge can lie 0.3 eV above the cell's lowest level, and is then uncertain by about 0.1.", "definition": "A barrier is the step in energy that a carrier meets in passing from the first layer into the second, as the mean of the superlattice's two interfaces. For electrons it is the second layer's conduction edge less the first's, and for holes the first layer's valence edge less the second's.", "barriers_eV": {"HSE06": {"electrons": -0.237, "holes": -2.223}, "HSE06 with spin–orbit coupling": {"electrons": -0.237, "holes": -2.242}}, "alignment_as_calculated": "of type I, with both carriers in the second layer, though its smaller barrier is near enough to zero for the method's error to change the type", "first_layer": {"material": "Zn0.3125Mg0.6875S0.25Se0.75", "cell": "one special quasirandom structure of 32 atoms", "unstrained_a_by_Vegards_law_A": 5.773, "mean_strain_in_plane_percent": -2.13, "strain_along_growth_axis_percent": 1.97, "mean_tensile_stress_in_plane_GPa": -2.0, "mean_bond_lengths_A": {"Mg–S": 2.44, "Mg–Se": 2.533, "Zn–S": 2.35, "Zn–Se": 2.45}, "band_gap_eV": {"HSE06": 3.271, "HSE06 with spin–orbit coupling": 3.195}, "HSE06_valleys_above_conduction_edge_eV": {"Γ": [0.0], "X": [0.76, 0.76, 0.62], "Δ": [0.93, 0.93, 0.82], "L": [1.63, 1.48, 1.37, 1.32]}, "splitting_of_top_two_valence_bands_from_its_parents_under_this_strain_eV": 0.121, "small_cells_own_highest_level_above_the_valence_edge_eV": 0.002, "structure_before_relaxing": {"cell_A": [[7.99, 0.0, 0.0], [0.0, 11.3, 0.0], [0.0, 0.0, 8.27]], "symbols": ["Zn", "S", "Zn", "Se", "Mg", "S", "Zn", "Se", "Mg", "S", "Mg", "Se", "Mg", "Se", "Mg", "S", "Mg", "Se", "Zn", "Se", "Mg", "Se", "Mg", "Se", "Zn", "Se", "Mg", "Se", "Mg", "Se", "Mg", "Se"], "positions_A": [[0.0, 0.0, 1.034], [0.0, 1.412, 3.101], [1.998, 2.825, 3.101], [1.998, 4.238, 1.034], [0.0, 0.0, 5.169], [0.0, 1.412, 7.237], [1.998, 2.825, 7.237], [1.998, 4.238, 5.169], [0.0, 5.65, 1.034], [0.0, 7.062, 3.101], [1.998, 8.475, 3.101], [1.998, 9.888, 1.034], [0.0, 5.65, 5.169], [0.0, 7.062, 7.237], [1.998, 8.475, 7.237], [1.998, 9.888, 5.169], [3.995, 0.0, 1.034], [3.995, 1.412, 3.101], [5.993, 2.825, 3.101], [5.993, 4.238, 1.034], [3.995, 0.0, 5.169], [3.995, 1.412, 7.237], [5.993, 2.825, 7.237], [5.993, 4.238, 5.169], [3.995, 5.65, 1.034], [3.995, 7.062, 3.101], [5.993, 8.475, 3.101], [5.993, 9.888, 1.034], [3.995, 5.65, 5.169], [3.995, 7.062, 7.237], [5.993, 8.475, 7.237], [5.993, 9.888, 5.169]]}, "structure_after_relaxing": {"cell_A": [[7.99, 0.0, 0.0], [0.0, 11.3, 0.0], [0.0, 0.0, 8.325]], "symbols": ["Zn", "S", "Zn", "Se", "Mg", "S", "Zn", "Se", "Mg", "S", "Mg", "Se", "Mg", "Se", "Mg", "S", "Mg", "Se", "Zn", "Se", "Mg", "Se", "Mg", "Se", "Zn", "Se", "Mg", "Se", "Mg", "Se", "Mg", "Se"], "positions_A": [[0.027, 0.159, 1.06], [0.004, 1.428, 3.053], [1.919, 2.782, 3.091], [1.999, 4.148, 1.05], [0.061, 0.143, 5.201], [0.069, 1.375, 7.361], [1.92, 2.792, 7.319], [1.935, 4.056, 5.198], [0.014, 5.725, 1.106], [0.022, 7.065, 3.126], [1.943, 8.53, 3.178], [1.93, 9.937, 1.057], [0.001, 5.672, 5.102], [0.017, 7.012, 7.25], [1.995, 8.569, 7.228], [1.966, 9.914, 5.188], [3.991, 0.082, 1.049], [3.989, 1.483, 3.131], [6.069, 2.775, 3.088], [5.979, 4.205, 1.107], [3.931, 0.026, 5.192], [3.952, 1.455, 7.271], [6.098, 2.803, 7.303], [6.032, 4.107, 5.128], [3.968, 5.587, 1.07], [3.969, 6.995, 3.084], [6.046, 8.464, 3.115], [6.078, 9.964, 1.055], [3.97, 5.558, 5.202], [3.976, 6.967, 7.348], [5.993, 8.507, 7.297], [6.02, 9.917, 5.194]]}}, "second_layer": {"material": "Ge", "cell": "four atoms", "unstrained_a_by_Vegards_law_A": 5.65, "mean_strain_in_plane_percent": 0.0, "strain_along_growth_axis_percent": -0.0, "mean_tensile_stress_in_plane_GPa": -0.1, "mean_bond_lengths_A": {"Ge–Ge": 2.447}, "band_gap_eV": {"HSE06": 0.812, "HSE06 with spin–orbit coupling": 0.716}, "HSE06_valleys_above_conduction_edge_eV": {"L": [-0.0, -0.0, 0.0, 0.0], "Γ": [0.09], "Δ": [0.24, 0.24, 0.24], "X": [0.44, 0.44, 0.44]}, "r2SCAN_splitting_of_top_two_valence_bands_eV": 0.0, "structure_before_relaxing": {"cell_A": [[3.995, 0.0, 0.0], [0.0, 5.65, 0.0], [0.0, 0.0, 3.995]], "symbols": ["Ge", "Ge", "Ge", "Ge"], "positions_A": [[0.0, 0.0, 0.999], [0.0, 1.412, 2.996], [1.998, 2.825, 2.996], [1.998, 4.238, 0.999]]}, "structure_after_relaxing": {"cell_A": [[3.995, 0.0, 0.0], [0.0, 5.65, 0.0], [0.0, 0.0, 3.995]], "symbols": ["Ge", "Ge", "Ge", "Ge"], "positions_A": [[0.0, 0.0, 0.999], [0.0, 1.412, 2.996], [1.998, 2.825, 2.996], [1.998, 4.238, 0.999]]}}, "superlattice_before_relaxing": {"cell_A": [[7.99, 0.0, 0.0], [0.0, 11.3, 0.0], [0.0, 0.0, 32.631]], "symbols": ["Zn", "S", "Zn", "Se", "Mg", "S", "Zn", "Se", "Mg", "S", "Mg", "Se", "Mg", "Se", "Mg", "S", "Mg", "Se", "Zn", "Se", "Mg", "Se", "Mg", "Se", "Zn", "Se", "Mg", "Se", "Mg", "Se", "Mg", "Se", "Zn", "S", "Zn", "Se", "Mg", "S", "Zn", "Se", "Mg", "S", "Mg", "Se", "Mg", "Se", "Mg", "S", "Mg", "Se", "Zn", "Se", "Mg", "Se", "Mg", "Se", "Zn", "Se", "Mg", "Se", "Mg", "Se", "Mg", "Se", "Ge", "Ge", "Ge", "Ge", "Ge", "Ge", "Ge", "Ge", "Ge", "Ge", "Ge", "Ge", "Ge", "Ge", "Ge", "Ge", "Ge", "Ge", "Ge", "Ge", "Ge", "Ge", "Ge", "Ge", "Ge", "Ge", "Ge", "Ge", "Ge", "Ge", "Ge", "Ge", "Ge", "Ge", "Ge", "Ge", "Ge", "Ge", "Ge", "Ge", "Ge", "Ge", "Ge", "Ge", "Ge", "Ge", "Ge", "Ge", "Ge", "Ge", "Ge", "Ge", "Ge", "Ge", "Ge", "Ge", "Ge", "Ge", "Ge", "Ge", "Ge", "Ge", "Ge", "Ge"], "positions_A": [[0.027, 0.159, 1.06], [0.004, 1.428, 3.053], [1.919, 2.782, 3.091], [1.999, 4.148, 1.05], [0.061, 0.143, 5.201], [0.069, 1.375, 7.361], [1.92, 2.792, 7.319], [1.935, 4.056, 5.198], [0.014, 5.725, 1.106], [0.022, 7.065, 3.126], [1.943, 8.53, 3.178], [1.93, 9.937, 1.057], [0.001, 5.672, 5.102], [0.017, 7.012, 7.25], [1.995, 8.569, 7.228], [1.966, 9.914, 5.188], [3.991, 0.082, 1.049], [3.989, 1.483, 3.131], [6.069, 2.775, 3.088], [5.979, 4.205, 1.107], [3.931, 0.026, 5.192], [3.952, 1.455, 7.271], [6.098, 2.803, 7.303], [6.032, 4.107, 5.128], [3.968, 5.587, 1.07], [3.969, 6.995, 3.084], [6.046, 8.464, 3.115], [6.078, 9.964, 1.055], [3.97, 5.558, 5.202], [3.976, 6.967, 7.348], [5.993, 8.507, 7.297], [6.02, 9.917, 5.194], [0.027, 0.159, 9.385], [0.004, 1.428, 11.378], [1.919, 2.782, 11.416], [1.999, 4.148, 9.375], [0.061, 0.143, 13.526], [0.069, 1.375, 15.686], [1.92, 2.792, 15.644], [1.935, 4.056, 13.523], [0.014, 5.725, 9.431], [0.022, 7.065, 11.452], [1.943, 8.53, 11.503], [1.93, 9.937, 9.382], [0.001, 5.672, 13.428], [0.017, 7.012, 15.576], [1.995, 8.569, 15.553], [1.966, 9.914, 13.513], [3.991, 0.082, 9.374], [3.989, 1.483, 11.457], [6.069, 2.775, 11.413], [5.979, 4.205, 9.432], [3.931, 0.026, 13.517], [3.952, 1.455, 15.596], [6.098, 2.803, 15.629], [6.032, 4.107, 13.454], [3.968, 5.587, 9.395], [3.969, 6.995, 11.409], [6.046, 8.464, 11.44], [6.078, 9.964, 9.38], [3.97, 5.558, 13.527], [3.976, 6.967, 15.673], [5.993, 8.507, 15.622], [6.02, 9.917, 13.519], [7.99, 0.0, 17.649], [7.99, 1.412, 19.647], [1.998, 2.825, 19.647], [1.998, 4.238, 17.649], [7.99, 0.0, 21.644], [7.99, 1.412, 23.642], [1.998, 2.825, 23.642], [1.998, 4.238, 21.644], [7.99, 0.0, 25.639], [7.99, 1.412, 27.637], [1.998, 2.825, 27.637], [1.998, 4.238, 25.639], [7.99, 0.0, 29.635], [7.99, 1.412, 31.632], [1.998, 2.825, 31.632], [1.998, 4.238, 29.635], [7.99, 5.65, 17.649], [7.99, 7.062, 19.647], [1.998, 8.475, 19.647], [1.998, 9.888, 17.649], [7.99, 5.65, 21.644], [7.99, 7.062, 23.642], [1.998, 8.475, 23.642], [1.998, 9.888, 21.644], [7.99, 5.65, 25.639], [7.99, 7.062, 27.637], [1.998, 8.475, 27.637], [1.998, 9.888, 25.639], [7.99, 5.65, 29.635], [7.99, 7.062, 31.632], [1.998, 8.475, 31.632], [1.998, 9.888, 29.635], [3.995, 0.0, 17.649], [3.995, 1.412, 19.647], [5.993, 2.825, 19.647], [5.993, 4.238, 17.649], [3.995, 0.0, 21.644], [3.995, 1.412, 23.642], [5.993, 2.825, 23.642], [5.993, 4.238, 21.644], [3.995, 0.0, 25.639], [3.995, 1.412, 27.637], [5.993, 2.825, 27.637], [5.993, 4.238, 25.639], [3.995, 0.0, 29.635], [3.995, 1.412, 31.632], [5.993, 2.825, 31.632], [5.993, 4.238, 29.635], [3.995, 5.65, 17.649], [3.995, 7.062, 19.647], [5.993, 8.475, 19.647], [5.993, 9.888, 17.649], [3.995, 5.65, 21.644], [3.995, 7.062, 23.642], [5.993, 8.475, 23.642], [5.993, 9.888, 21.644], [3.995, 5.65, 25.639], [3.995, 7.062, 27.637], [5.993, 8.475, 27.637], [5.993, 9.888, 25.639], [3.995, 5.65, 29.635], [3.995, 7.062, 31.632], [5.993, 8.475, 31.632], [5.993, 9.888, 29.635]]}, "superlattice_after_relaxing": {"cell_A": [[7.99, 0.0, 0.0], [0.0, 11.3, 0.0], [0.0, 0.0, 32.631]], "symbols": ["Zn", "S", "Zn", "Se", "Mg", "S", "Zn", "Se", "Mg", "S", "Mg", "Se", "Mg", "Se", "Mg", "S", "Mg", "Se", "Zn", "Se", "Mg", "Se", "Mg", "Se", "Zn", "Se", "Mg", "Se", "Mg", "Se", "Mg", "Se", "Zn", "S", "Zn", "Se", "Mg", "S", "Zn", "Se", "Mg", "S", "Mg", "Se", "Mg", "Se", "Mg", "S", "Mg", "Se", "Zn", "Se", "Mg", "Se", "Mg", "Se", "Zn", "Se", "Mg", "Se", "Mg", "Se", "Mg", "Se", "Ge", "Ge", "Ge", "Ge", "Ge", "Ge", "Ge", "Ge", "Ge", "Ge", "Ge", "Ge", "Ge", "Ge", "Ge", "Ge", "Ge", "Ge", "Ge", "Ge", "Ge", "Ge", "Ge", "Ge", "Ge", "Ge", "Ge", "Ge", "Ge", "Ge", "Ge", "Ge", "Ge", "Ge", "Ge", "Ge", "Ge", "Ge", "Ge", "Ge", "Ge", "Ge", "Ge", "Ge", "Ge", "Ge", "Ge", "Ge", "Ge", "Ge", "Ge", "Ge", "Ge", "Ge", "Ge", "Ge", "Ge", "Ge", "Ge", "Ge", "Ge", "Ge", "Ge", "Ge"], "positions_A": [[0.015, 0.09, 1.039], [0.013, 1.24, 3.119], [1.936, 2.577, 3.109], [2.052, 4.07, 1.123], [0.073, -0.048, 5.226], [0.057, 1.192, 7.357], [1.922, 2.589, 7.311], [1.953, 3.865, 5.204], [0.006, 5.59, 1.161], [0.019, 6.865, 3.217], [1.936, 8.321, 3.189], [1.907, 9.776, 1.069], [0.007, 5.456, 5.168], [0.013, 6.814, 7.29], [1.989, 8.363, 7.21], [1.96, 9.716, 5.183], [3.999, -0.094, 1.051], [3.989, 1.261, 3.166], [6.062, 2.555, 3.077], [5.94, 4.072, 1.114], [3.93, -0.194, 5.218], [3.945, 1.238, 7.288], [6.073, 2.601, 7.285], [6.031, 3.906, 5.112], [3.988, 5.624, 1.008], [3.973, 6.828, 3.165], [6.049, 8.254, 3.118], [6.095, 9.778, 1.054], [3.983, 5.359, 5.228], [3.98, 6.787, 7.341], [5.998, 8.314, 7.271], [6.033, 9.731, 5.176], [0.025, -0.052, 9.354], [0.009, 1.23, 11.328], [1.928, 2.577, 11.356], [2.005, 3.962, 9.345], [0.08, -0.032, 13.469], [0.09, 1.24, 15.627], [1.909, 2.773, 15.706], [1.945, 3.84, 13.455], [0.014, 5.516, 9.457], [0.015, 6.858, 11.475], [1.937, 8.322, 11.448], [1.924, 9.727, 9.347], [0.01, 5.439, 13.438], [0.012, 6.867, 15.576], [1.993, 8.462, 15.493], [1.961, 9.734, 13.421], [3.982, -0.14, 9.384], [3.988, 1.265, 11.463], [6.065, 2.558, 11.346], [5.975, 4.012, 9.392], [3.926, -0.176, 13.542], [3.916, 1.297, 15.652], [6.087, 2.649, 15.596], [6.038, 3.884, 13.385], [3.971, 5.401, 9.373], [3.973, 6.81, 11.383], [6.047, 8.271, 11.383], [6.073, 9.764, 9.339], [3.979, 5.316, 13.446], [3.975, 6.848, 15.526], [5.988, 8.403, 15.56], [6.035, 9.757, 13.428], [8.003, 0.084, 17.748], [7.982, 1.653, 19.638], [1.995, 3.047, 19.672], [1.976, 4.295, 17.574], [7.984, 0.199, 21.625], [7.988, 1.618, 23.633], [1.996, 3.034, 23.658], [1.996, 4.456, 21.664], [7.991, 0.212, 25.644], [7.991, 1.609, 27.658], [1.997, 3.028, 27.671], [1.994, 4.44, 25.664], [7.991, 0.205, 29.667], [7.991, 1.512, 31.737], [2.005, 2.891, 31.536], [1.992, 4.474, 29.661], [7.983, 5.697, 17.794], [7.992, 7.3, 19.646], [1.993, 8.708, 19.654], [2.003, 9.983, 17.58], [7.987, 5.864, 21.638], [7.991, 7.275, 23.639], [1.997, 8.687, 23.666], [1.998, 10.093, 21.665], [7.991, 5.859, 25.633], [7.992, 7.274, 27.625], [2.0, 8.682, 27.662], [1.999, 10.099, 25.664], [7.993, 5.888, 29.628], [7.99, 7.131, 31.719], [1.987, 8.526, 31.534], [2.013, 10.11, 29.659], [3.986, 0.073, 17.815], [3.999, 1.656, 19.669], [5.99, 3.071, 19.672], [5.996, 4.31, 17.571], [3.997, 0.205, 21.642], [3.995, 1.622, 23.635], [5.993, 3.035, 23.668], [5.992, 4.453, 21.676], [3.995, 0.212, 25.629], [3.996, 1.621, 27.619], [5.995, 3.029, 27.673], [5.997, 4.443, 25.67], [3.996, 0.238, 29.619], [4.0, 1.508, 31.69], [5.99, 2.896, 31.534], [6.004, 4.475, 29.66], [3.985, 5.68, 17.754], [3.987, 7.29, 19.621], [5.992, 8.71, 19.637], [5.989, 10.009, 17.569], [3.996, 5.866, 21.632], [3.993, 7.272, 23.643], [5.992, 8.684, 23.664], [5.988, 10.082, 21.66], [3.994, 5.852, 25.643], [3.996, 7.265, 27.644], [5.992, 8.681, 27.658], [5.992, 10.099, 25.66], [3.997, 5.875, 29.657], [3.998, 7.138, 31.754], [6.007, 8.53, 31.527], [5.98, 10.11, 29.653]]}, "run_times": ["r²SCAN+rVV10 relaxation of a strained layer in VASP, 2 runs (4 to 32 atoms): 65 to 3,109 s each on 16 vCPUs (AMD EPYC, Intel Xeon).", "r²SCAN and HSE06 levels of a strained layer in VASP, 2 runs (4 to 32 atoms): 246 to 1,260 s each on 16 vCPUs (AMD EPYC, Intel Xeon).", "r²SCAN levels of a strained layer, without and with spin–orbit coupling, in VASP, 2 runs (4 to 32 atoms): 62 to 418 s each on 16 vCPUs (AMD EPYC, Intel Xeon).", "r²SCAN relaxation of the superlattice in VASP (128 atoms): 5,323 s on 60 vCPUs (Intel Xeon)."]}